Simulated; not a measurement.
{"formula": "Zn2VO3(PO4)", "space_group": "Cm", "property": "surface energy and band edges", "of": {"face": "(1 1 0)", "terminations": ["O, with O at 0.22 Å and Zn at 0.54 Å beneath it as cut", "O, with O at 0.10 Å and Zn at 0.49 Å beneath it as cut"]}, "method": {"name": "r²SCAN on a slab", "program": "dft"}, "notes": ["The cut breaks 16.1 Zn–O (2.01 to 2.34 Å) and 4.0 V–O (2.34 Å) bonds per nm², for the two new faces together.", "The slab's two sides differ, so its energy and stress are their means, and any pair of numbers is in the order of the terminations.", "The slab is bare and stoichiometric. A learned potential (PET-OMat) chose its cut.", "The remaining notes are on the crystal's structure and ground state.", "In our tests on thirteen oxides of pentavalent V, the gap in r²SCAN was from 13% narrower than the measured one to 30% wider, and more often wider."], "caution": "Some of these results are doubtful; see the notes after them.", "structure": {"cell": {"a": 6.43, "b": 8.359, "c": 4.78, "beta": 104.33}, "sites": [["Zn", "4b", 0, 0.1913, 0], ["V", "2a", 0.2612, 0, 0.596], ["P", "2a", 0.7231, 0, 0.4063], ["O", "2a", 0.1135, 0, 0.2444], ["O", "2a", 0.5249, 0, 0.5378], ["O", "2a", 0.9164, 0, 0.6752], ["O", "4b", 0.221, 0.3487, 0.2261], ["O", "4b", 0.2645, 0.1706, 0.7902]], "relaxed_in": "r²SCAN", "starting_structure": "a calculated one from the Open Quantum Materials Database", "slab": {"atoms": 55, "thickness_A": 25.0, "surface_cell": {"a": 4.78, "b": 5.27, "gamma": 81.3}}}, "values": {"mean_surface_energy_J_per_m2": null, "ionisation_energy_eV": null, "electron_affinity_eV": null}, "ground_state": {"method": "r²SCAN", "program": "dft", "energy_above_hull_meV_per_atom": 6, "magnetic_order": "none"}, "notes_on_the_results": {"notes": ["As cut, the slab has an electric field inside, from a polar cut or from charge that passes between its sides, and it wasn't relaxed. Another termination of this face needn't have one. Such a field tilts a slab's levels, and makes its energy depend on its thickness. So its figures are unreliable, and none is given as a value."], "on_the_method": {"known_error": "None applies, since it gives no value."}}, "run_times": {"this_property": ["The learned potential PET-OMat, first guess at the structure, which DFT may not use (11 atoms): 9 s on 4 vCPUs (Intel Xeon).", "The learned potential PET-OMat, screening and relaxations of candidate slabs, 5 runs (at most 128 atoms): from 82 s (1 face) to 7.3 min (14 faces) on 16 vCPUs (Intel Xeon), summing to 15 min.", "r²SCAN single point, 12 runs: from 14 s (33 atoms, 20 k-points, cell with vacuum) to 6.0 min (99 atoms, 54 k-points, cell with vacuum) on 16 vCPUs (AMD EPYC), summing to 17 min.", "r²SCAN single point, 6 runs: from 11 s (11 atoms, 96 k-points) to 21 s (33 atoms, 6 k-points, cell with vacuum) on 4 vCPUs (AMD EPYC), summing to 95 s.", "r²SCAN relaxation in a fixed cell, 2 runs (12 k-points, cell with vacuum, 6 steps): 17 s (33 atoms) and 27 s (55 atoms) on 16 vCPUs (AMD EPYC).", "r²SCAN single point with band energies (55 atoms, 20 k-points, bands at 29 k-points, cell with vacuum): 46 s on 16 vCPUs (AMD EPYC).", "r²SCAN single point with band energies, 2 runs (11 atoms, bands at 1 k-point): 8 s (80 k-points) and 9 s (75 k-points) on 4 vCPUs (AMD EPYC).", "HSE06 single point with band energies (11 atoms, 80 k-points, bands at 3 k-points): 20 s on 16 vCPUs (AMD EPYC).", "HSE06 single point (33 atoms, 6 k-points, cell with vacuum): 26 s on 16 vCPUs (AMD EPYC).", "Together these used 9.3 vCPU-hours.", "These runs were for 5 cuts of its faces together."]}}